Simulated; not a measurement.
{"series": "Cr on Mg's site in MgO, at each charge, as a scatterer of heat", "what_changes": "the charge", "about": "These values are gathered from the members' own records, and the series may have further members that aren't given here. A pair of members is compared in the methods that have both. The methods disagree on it if two put it in opposite orders, each by more than any stated margin, and it's otherwise too close to tell if one is within that margin. Signs are counted likewise. A percentage is null where the mean size is within the margin. Agreement between methods doesn't show that they're right.", "quantities": [{"quantity": "the thermal resistivity that 1e20 defects per cm³ add at 300 K, in m K/kW", "methods_and_checks": ["Each value is from VASP's force constants in that method, our T-matrix for one defect, and phono3py's Boltzmann equation, with our own sum over the three lowest branches. HSE06 and PBEsol take part of their force constants from r²SCAN, so the three aren't independent. Scattering by free carriers is left out, and for dopants that give them the measured added resistivity is typically four times r²SCAN's. For other impurities r²SCAN's is typically off by a factor of 1.6, either way. Both missed our pass mark of 1.5. Defects nearly always lower the conductivity, so the tally of signs says little here."], "members": [{"member": "a charge of +1", "r²SCAN": 2.14, "HSE06": 2.09, "PBEsol": 2.44}, {"member": "a charge of 0", "r²SCAN": 7.75, "PBEsol": 4.93}], "agreement": {"all methods": {"on_each_member's_sign": {"agree": 2, "disagree": 0}, "on_each_pair's_order": {"agree": 1, "disagree": 0}}, "PBEsol against r²SCAN": {"on_each_member's_sign": {"agree": 2, "disagree": 0}, "on_each_pair's_order": {"agree": 1, "disagree": 0}, "mean_difference": -1.26, "mean_absolute_difference_as_percent_of_the_mean_size": 31.5, "mean_absolute_difference_in_changes_between_members_as_percent_of_their_mean_size": 55.6}}}, {"quantity": "the fall in the conductivity, as a mean over directions, at 300 K with 1e20 defects per cm³, in per cent", "methods_and_checks": ["Each value is from VASP's force constants in that method, our T-matrix for one defect, and phono3py's Boltzmann equation, with our own sum over the three lowest branches. HSE06 and PBEsol take part of their force constants from r²SCAN, so the three aren't independent. Scattering by free carriers is left out, and for dopants that give them the measured added resistivity is typically four times r²SCAN's. For other impurities r²SCAN's is typically off by a factor of 1.6, either way. Both missed our pass mark of 1.5. Defects nearly always lower the conductivity, so the tally of signs says little here."], "members": [{"member": "a charge of +1", "r²SCAN": 9.7, "HSE06": 9.7, "PBEsol": 11.0}, {"member": "a charge of 0", "r²SCAN": 28.1, "PBEsol": 20.0}], "agreement": {"margin": 1.0, "all methods": {"on_each_member's_sign": {"agree": 2, "disagree": 0}, "on_each_pair's_order": {"agree": 1, "disagree": 0}}, "PBEsol against r²SCAN": {"on_each_member's_sign": {"agree": 2, "disagree": 0}, "on_each_pair's_order": {"agree": 1, "disagree": 0}, "mean_difference": -3.4, "mean_absolute_difference_as_percent_of_the_mean_size": 24.9, "mean_absolute_difference_in_changes_between_members_as_percent_of_their_mean_size": 51.1}}}, {"quantity": "the guest's mean stiffness against being moved alone, as a change in per cent from that of the atom that it replaces", "methods_and_checks": ["Each value is from VASP's force constants in that method, our T-matrix for one defect, and phono3py's Boltzmann equation, with our own sum over the three lowest branches. HSE06 and PBEsol take part of their force constants from r²SCAN, so the three aren't independent. Scattering by free carriers is left out, and for dopants that give them the measured added resistivity is typically four times r²SCAN's. For other impurities r²SCAN's is typically off by a factor of 1.6, either way. Both missed our pass mark of 1.5."], "members": [{"member": "a charge of +1", "r²SCAN": 84.0, "HSE06": 91.0, "PBEsol": 83.0}, {"member": "a charge of 0", "r²SCAN": 17.0, "PBEsol": 11.0}], "agreement": {"margin": 2.0, "all methods": {"on_each_member's_sign": {"agree": 2, "disagree": 0}, "on_each_pair's_order": {"agree": 1, "disagree": 0}}, "PBEsol against r²SCAN": {"on_each_member's_sign": {"agree": 2, "disagree": 0}, "on_each_pair's_order": {"agree": 1, "disagree": 0}, "mean_difference": -3.5, "mean_absolute_difference_as_percent_of_the_mean_size": 6.9, "mean_absolute_difference_in_changes_between_members_as_percent_of_their_mean_size": 7.5}}}]}